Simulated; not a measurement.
{"formula": "Cu2CdSiSe2S2", "space_group": "C2", "property": "point defect", "of": {"defect": "S vacancy"}, "method": {"name": "HSE06 supercell at one k-point, with the atoms held where r²SCAN left them after a search in PBEsol, and corrected for its size", "program": "VASP 6.6.1, with our DFT code for the band gap and the permittivities, our DFT code for the step to the valence-band top, and pydefect 0.10.1 for the correction", "known_error": "Seven anion vacancies' levels were 0.5 eV from measured ones on average. Any check of this hybrid's levels against measurement, here or in the notes, used r²SCAN's step from the supercell's highest filled level to the valence-band top. None was repeated with the hybrid's own step, which is used here. That step is calculated in our DFT code, and is taken to be the same in VASP."}, "notes": ["Charges from +2 to −2 were calculated, in a supercell of 48 atoms whose images lie 10.3 Å apart. There, at one mean-value k-point, away from Γ, VASP relaxed 14 defect structures with PBEsol, and then, with r²SCAN, the best at each charge that the defect held. A relaxation stops, often at its first step in the second functional, once it is predicted to gain under 4 meV more in the first or 8 meV in the second, and that gain is counted. One that runs out of steps may have up to 50 meV left. The size correction (after Kumagai and Oba) uses a static permittivity of 9.6 to 10.7 by axis.", "Only the nearest neighbours are listed, so longer bonds may be left out.", "The remaining notes are on the crystal's structure and ground state.", "r²SCAN puts Cu's and Ag's filled d levels too high, so such a compound's gap is typically 0.6 to 1.1 eV too narrow, and can close."], "caution": "Some of these results are doubtful; see the notes after them.", "structure": {"cell": {"a": 11.878, "b": 5.59, "c": 5.598, "beta": 117.18}, "sites": [["Cu", "4c", 0.2504, 0, 0.2791], ["Cd", "2a", 0, 0.4972, 0], ["Si", "2b", 0, 0.018, 0.5], ["Se", "4c", 0.1342, 0.7866, 0.8546], ["S", "4c", 0.1269, 0.2277, 0.4059]], "relaxed_in": "r²SCAN", "starting_structure": "a calculated one from the Open Quantum Materials Database"}, "values": {"host_band_gap_eV": 1.86, "stable_charges": [2, 0, -1], "transition_levels": [{"charges": "+2/0", "above_valence_band_eV": 0.16, "below_conduction_band_eV": 1.71}, {"charges": "0/-1", "above_valence_band_eV": 1.8, "below_conduction_band_eV": 0.06}]}, "ground_state": {"method": "r²SCAN", "program": "our DFT code", "energy_above_hull_meV_per_atom": 12, "magnetic_order": "none"}, "notes_on_the_results": {"notes": ["VASP then ran HSE06 on five of the defect's structures and on the perfect cell, with the atoms held. Those are the states that were stable in r²SCAN or might become so, and the hybrid hasn't tested any other charge. The valence-band top is the perfect cell's highest level, moved by HSE06's own step from its k-point to the true top, and the gap of 1.9 eV is HSE06's by our DFT code. The step from the perfect cell's highest filled level to the valence-band top is 0.23 eV, by two HSE06 runs in our DFT code on r²SCAN's structures: the perfect supercell at its one k-point, and the crystal's own cell on a k-mesh. Having only one k-point shifts that level, usually downwards through the exact exchange, and counting the step from it cancels that error.", "As the Fermi level rises through the gap, the defect's charge goes from +2 to 0, then −1. (+2/0) lies 0.16 eV above the valence-band top and 1.71 eV below the conduction-band bottom. It takes more than one electron at once (negative U), and there the charge +1 lies 0.58 eV higher. (0/−1) lies 1.80 eV above the valence-band top and 0.06 eV below the conduction-band bottom.", "Counting from the valence-band top, the study from r²SCAN's energies, in the same gap, has (+2/0) at 0.22 eV; (0/−1) at 1.74 eV.", "At a charge of +2, its nearest Si (at first 2.16 Å away) moves about 0.65 Å outwards, its 2 nearest Cu (at first 2.28 Å away) move about 0.7 Å outwards, and its nearest Cd (at first 2.56 Å away) moves about 0.7 Å outwards. At a charge of 0, its nearest Si (at first 2.16 Å away) moves about 0.2 Å inwards, its 2 nearest Cu (at first 2.28 Å away) move about 0.7 Å outwards, and its nearest Cd (at first 2.56 Å away) moves about 0.8 Å inwards. At a charge of −1, with one unpaired electron and 57% of the atoms' spin on two Cu, one Cd and one Si, one Cu atom nearby moves 1.2 Å towards the site, and then has 1 Si at 2.41 Å, 1 Cd at 2.58 Å, 1 Cu at 2.61 Å and 2 Se at 2.84 Å.", "That near the valence-band top, and at so high a charge, (+2/0) may not lie in the gap at all, given the error of the correction for the cell's size.", "The level (0/−1) lies so near the conduction-band bottom that the charge −1 may not be stable."]}, "run_times": {"this_property": ["Our DFT code, r²SCAN single point (8 atoms, 60 k-points): 9 s on 4 vCPUs (Intel Xeon 6975P-C).", "Our DFT code, HSE06 single point with band energies (8 atoms, 5×5×5 k-mesh, bands at 2 k-points): 2.1 min on 16 vCPUs (AMD EPYC).", "Our DFT code, r²SCAN single point with band energies (8 atoms, 128 k-points, bands at 4 k-points): 16 s on 4 vCPUs (AMD EPYC).", "Our DFT code, r²SCAN DFPT Γ-point phonons, permittivity and Born charges with their ground state (8 atoms, 128 k-points, 363-point k-mesh for the density and further k-points of its own for the field's response): 6.0 min on 4 vCPUs (Intel Xeon 6975P-C).", "pydefect, finite-size charge corrections, 18 runs: 2 to 3 s each on 4 vCPUs (AMD EPYC), summing to 44 s.", "Our DFT code, HSE06 single point of the perfect supercell for the step to the valence-band top (48 atoms, 1 k-point): 87 s on 16 vCPUs (Intel Xeon).", "Our DFT code, HSE06 single point with band edges for the step to the valence-band top (8 atoms, 125 k-points): 99 s on 16 vCPUs (Intel Xeon).", "Its runs, timed or not, include those on the perfect crystal, and the semilocal search for the defect's structures."]}}